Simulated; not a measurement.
{"formula": "Pd4SnTe", "space_group": "Cmcm", "property": "plasma frequency and Fermi velocity", "method": {"name": "r²SCAN", "program": "The DFT code and BoltzTraP2 26.3.1", "known_error": "In our tests on 28 metals, its plasma frequencies missed the measured ones by 13% in the median and were mostly too high, most of all in the magnets Fe and FeSn, at 1.7 and 2.6 times the measured."}, "notes": ["BoltzTraP2 interpolated the bands from 1150 irreducible k-points. The sums over the Fermi surface are at 300 K, without spin–orbit coupling. The plasma frequency is Drude's, unscreened. All electrons are taken to have one mean free path λ, which isn't calculated. Correlations that make electrons heavier are left out."], "structure": {"cell": {"a": 4.048, "b": 14.595, "c": 7.262}, "sites": [["Pd", "4a", 0, 0, 0], ["Pd", "4c", 0, 0.1535, 0.25], ["Pd", "8f", 0, 0.3601, 0.0508], ["Sn", "4c", 0, 0.5229, 0.25], ["Te", "4c", 0, 0.7826, 0.25]], "relaxed_in": "r²SCAN", "starting_structure": "a calculated one from the Alexandria database"}, "values": {"plasma_frequency_eV": 3.42, "rms_fermi_velocity_1e5_m_per_s": 5.08, "resistivity_times_mean_free_path_1e-16_ohm_m2": 22.9, "lowest_plasma_frequency_eV": 3.25, "highest_plasma_frequency_eV": 3.61, "resistivity_times_mean_free_path_along_best_axis_1e-16_ohm_m2": 21.9, "resistivity_times_mean_free_path_along_worst_axis_1e-16_ohm_m2": 24.4}, "ground_state": {"method": "r²SCAN", "program": "dft", "energy_above_hull_meV_per_atom": 100, "magnetic_order": "none"}, "notes_on_the_results": {"notes": ["The plasma frequency is 3.61 eV along a, 3.39 along b and 3.25 along c, with a root mean square of 3.42. On their own k-mesh, these sums have 0.31 states per eV and atom at the Fermi level.", "The resistivity times λ is 21.9 × 10⁻¹⁶ Ω m² along a, 22.6 along c and 24.4 along b, with a harmonic mean of 22.9."]}, "run_times": {"this_property": ["r²SCAN single point with band energies, 8 runs (12 atoms, 240 k-points): from 27 s (bands at 452 k-points) to 48 s (bands at 320 k-points) on 16 vCPUs (Intel Xeon), summing to 4.6 min.", "BoltzTraP2, band interpolation and Boltzmann transport, 4 runs (12 atoms, 6 bands): from 4 s (192 irreducible k-points) to 10 s (1,150 irreducible k-points) on 4 vCPUs (Intel Xeon), summing to 28 s.", "Together these used 75 vCPU-minutes."]}}